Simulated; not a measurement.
{"defect": "a vacancy of O", "place": "7.2 Å from the electrode's outer plane at interface 1, in the monoclinic ZrO₂", "stack": "monoclinic ZrO₂(010) between TiN(001) electrodes", "series": ["A vacancy of O (3-fold in the interior), in a stack of monoclinic ZrO₂(010) between TiN(001) electrodes, by its depth"], "model": "The clean cell has 288 atoms and an area of 108 Å², with sides of 10.7 and 10.8 Å. It repeats the electrode and the oxide with no vacuum, so it's a shorted capacitor with two interfaces, whose outer planes of metal are 21.6 Å apart. The electrode is 5 atomic planes of rock-salt TiN(001). It's strained by +3.3% and −2.3% in the plane, to fit the oxide, which has r²SCAN's lattice. The oxide has its exact formula, with no further oxygen for the electrode. From interface 1 to 2, its planes of 8 cations have 12, 12, 16, 16, 16, 16, 13 and 11 O atoms before, between and after them. The electrode has drawn O outwards, so that the oxide's outer layers are rebuilt and have O vacancies of their own. The learned potential PET-MAD annealed its faces from 2200 K, with springs that kept the electrode whole and the layers from mixing. r²SCAN took the lowest of 3 such stacks, tried 14 local disturbances on it (none of the last round lowered it by over 0.06 eV), and relaxed its atoms and period. It is one model, and a real interface has many structures. This stack's scavenging energies on an inner site of N are for the electrode's middle plane. ", "method": "Plane-wave PAW DFT, with waves that fade out about a cutoff of 510 eV and end at 561, a shifted 2×2×1 k-mesh and 0.2 eV of Gaussian smearing, extrapolated to none. The meta-GGA r²SCAN and the screened hybrid HSE06 each relaxed all the atoms, and the meta-GGA LAK is a single point on r²SCAN's structures. Each functional's last run had a search for lower electronic states, and a free spin unless a note says otherwise. A hybrid gives the oxide the widest gap of these, and is the least suited to the metal. The learned potential PET-MAD relaxed 9 starts at this site. r²SCAN relaxed 2 of the resulting forms and the unrelaxed site, and then the lowest with its ions moved as for a higher and a lower charge. HSE06 began from r²SCAN's lowest, from any near rival of another charge, from the unrelaxed site, and with those moves if a level lay near the Fermi level. Before r²SCAN's lowest form was chosen, another learned potential relaxed 64 distortions of the best so far, which gave no new form to try. The lattice is the clean stack's. Every formation energy includes r²SCAN's step to a 4×4×1 mesh, which is −0.02 eV. The oxide's band edges are its bulk's in the same functional, lined up by the potential at its inner atoms. The cell is neutral, so any charge on the defect comes from the electrodes, whose Fermi level sets it. Every value is for this cell's 9.2 × 10¹³ defects per cm², with no correction to a lone defect. Inside the oxide that density favours smaller charges, lowers a positive defect's levels and raises a negative one's. No value has vibrations or temperature.", "known_errors": "Against 10 measured barriers for electrons, in stacks with stoichiometric interfaces, HSE06 was 1.34 eV off on average (42% of their size), mostly too low. That failed our check, as it did no better between like cases than predicting no change. Against 8 measured barriers for electrons, in stacks with oxidised interfaces, HSE06 was 0.80 eV off on average (25% of their size), mostly too low. That failed our check, as it did no better between like cases than predicting no change. A defect's shift of the barrier had the measured sign in 9 of 9 cases in HSE06, as a median over sites, though 7 of those medians were under 0.1 eV. No formation energy or size of a shift was checked. Where this model's barriers differ from a real gate's, a defect inside the oxide can take another charge there, and its energy differs by about its charge times that. In r²SCAN, doubling the cell's area (at one k-point) lowered the formation energies of charged defects inside the oxide by 0.07 to 0.21 eV in HfO₂ (four cases, averaging 3.5% of their mean size) and by 0.4 to 0.5 eV in SiO₂ (three, 23%). It moved two in amorphous Al₂O₃ by −0.1 and +0.7 eV, the second of which had rebuilt the small cell's glass, and two at an interface by up to 0.06 eV. A harder search, from other random starts, agreed within 0.02 eV in 22 of 23 sampled cases, and lowered one O vacancy in a glass by 1.4 eV (23%). Both used only PET-MAD. Further starts from another learned potential lowered 5 of 50 cases by over 0.1 eV, by a median of 0.4 eV (19%) and up to 4.8, and the method says whether this case had those. No search annealed, so a lower form can still be missed, above all in a glass.", "notes": ["In r²SCAN the bonding also changed over 5 Å from the defect (Zr129–O140 and Zr129–O147), which is particular to this model, and the bands' shifts include that dipole."], "conventions": "A formation energy exchanges atoms with O₂ molecules. Edges and peaks count from the Fermi level, and the near atoms' places from the defect, with z rising through the oxide from interface 1 to 2. The barrier runs from the Fermi level to the oxide's conduction edge, and HSE06's is for its own relaxed stack. The bands' shift fades towards a far electrode because the two are shorted. A peak is one in the density of Kohn–Sham states on the oxide's atoms near the defect, between −5 and +2.8 eV, and isn't a charge transition level. An orbital of both spins that lay wholly on those atoms would count as two states. The defect's charge state counts from the clean site, and is inferred from the count of electrons, the spin and the electrode's gain of Bader electrons, where those agree. Other charge states are given if they were found within 0.7 eV in r²SCAN, or 0.35 in HSE06. The electrode's gain is a tenth to four fifths of the charge, since the oxide's polarisation offsets part of it, and its outer layer can take part. The energy of moving this site's O atom elsewhere is the vacancy's formation energy plus that of the O in its new place, in a separate cell with r²SCAN's structure, so the two don't interact. A negative scavenging energy means that the electrode's interior would take it. An O that is added at the interface often takes another's site and pushes that one along it or into the oxide, so its energy depends on this model's structure.", "the_site_in_the_clean_stack_in_r²SCAN": [{"atom": "O174", "bonds_angstrom": ["Zr 1.99", "Zr 2.08", "Zr 2.16"], "bader_charge": -1.29}], "formation_energy_eV": {"HSE06": 5.91, "LAK": 5.8, "r²SCAN": 6.05}, "inferred_charge_state": {"HSE06": "0", "LAK": "0", "r²SCAN": "0"}, "scavenging_energies_eV": {"on an inner site of the electrode's N in its middle plane, which is pushed towards the interface or into it": {"HSE06": 7.51, "LAK": 7.44, "r²SCAN": 7.54}, "in a vacancy of N that the electrode already has": {"HSE06": 1.93, "LAK": 1.33, "r²SCAN": 1.48}}, "electron_barrier_of_the_clean_interface_eV": {"HSE06": 0.67, "LAK": 0.39, "r²SCAN": 0.38}, "agreement_of_the_functionals": {"formation_energy": "the same sign in all, with a spread of 0.25 eV, or 4% of its mean size"}, "relaxed_structure": {"HSE06": {"bonds_angstrom": {"Zr157": {"O168": 2.15, "O161": 2.21, "O149": 2.22, "O171": 2.23, "O141": 2.23, "O142": 2.25}, "Zr182": {"O197": 2.01, "O186": 2.14, "O170": 2.15, "O196": 2.17, "O166": 2.21, "O192": 2.27}, "Zr178": {"O162": 2.03, "O186": 2.03, "O168": 2.05, "O190": 2.15, "O172": 2.33, "O194": 2.56}}, "distances_across_the_vacancy_angstrom": {"Zr157–Zr178": {"now": 3.29, "clean": 3.35}, "Zr182–Zr178": {"now": 3.43, "clean": 3.43}, "Zr157–Zr182": {"now": 3.73, "clean": 3.88}}, "largest_move_of_a_host_atom_angstrom": {"within 5 Å": 0.2, "beyond": 0.09}, "near_atoms_angstrom": {"Zr157": [-0.7, 0.98, -1.45], "Zr182": [-0.25, -1.65, 1.16], "Zr178": [1.85, 1.01, 0.63], "O168": [0.63, 2.3, -0.39], "O186": [1.52, -0.63, 1.79], "O161": [-2.39, -0.05, -0.47], "O149": [0.59, -0.45, -2.54], "O166": [1.11, -2.54, -0.33], "O197": [-1.16, -0.53, 2.55], "O162": [2.79, 0.04, -0.88], "O170": [-1.53, -2.64, -0.26], "O194": [0.23, 2.08, 2.29], "O171": [-2.03, 2.5, -0.51], "Zr154": [2.18, -1.64, -1.82], "O141": [-2.08, 0.15, -2.99], "Zr183": [-0.95, 3.48, 1.14], "O142": [0.24, 2.47, -2.86], "O196": [0.99, -3.01, 2.31], "O192": [-1.67, -3.05, 2.23], "O172": [3.27, 2.54, -0.41], "O190": [2.92, 2.06, 2.18]}}, "r²SCAN": {"bonds_angstrom": {"Zr157": {"O168": 2.17, "O141": 2.18, "O149": 2.19, "O142": 2.21, "O161": 2.23, "O171": 2.3}, "Zr182": {"O197": 2.01, "O186": 2.16, "O170": 2.19, "O166": 2.21, "O196": 2.23, "O192": 2.32, "O161": 2.78}, "Zr178": {"O186": 2.03, "O162": 2.05, "O168": 2.05, "O190": 2.17, "O172": 2.29, "O194": 2.64}}, "distances_across_the_vacancy_angstrom": {"Zr157–Zr178": {"now": 3.27, "clean": 3.36}, "Zr182–Zr178": {"now": 3.43, "clean": 3.44}, "Zr157–Zr182": {"now": 3.59, "clean": 3.87}}, "new_bonds_between_host_atoms_angstrom": {"N116–Zr134": 2.79, "O122–Zr134": 2.51, "Zr129–O140": 2.34, "Zr129–O147": 2.78, "Zr134–O137": 2.59, "O161–Zr182": 2.78}, "broken_bonds_angstrom": {"Zr134–O148": 3.13}, "largest_move_of_a_host_atom_angstrom": {"within 5 Å": 0.45, "beyond": 0.41}}}, "electrons": {"HSE06": {"oxide_edges_nearest_the_defect_in_the_clean_stack_eV": {"valence": -4.55, "conduction": 0.66}, "those_edges_as_the_layer_of_defects_shifts_them_eV": {"valence": -4.59, "conduction": 0.62}, "peaks_that_it_adds_in_that_gap": [{"eV": -1.36, "state": "filled", "states_on_the_near_atoms": 1.8, "mostly_on": ["Zr157", "Zr182", "Zr178"]}], "bader_electrons_gained_by_the_electrode": 0.01, "bader_charges": {"Zr157": 2.09, "Zr182": 2.48, "Zr178": 2.43}, "their_changes_from_the_clean_stack": {"Zr157": -0.63, "Zr182": -0.26, "Zr178": -0.29}, "spin_on_the_near_atoms_muB": 0.0, "shift_of_the_oxide's_bands_eV_by_distance_from_that_interface": {"5 Å": -0.02, "9 Å": -0.05, "12 Å": -0.04, "14 Å": -0.03, "17 Å": -0.02}}, "LAK": {"oxide_edges_nearest_the_defect_in_the_clean_stack_eV": {"valence": -3.9, "conduction": 0.38}, "those_edges_as_the_layer_of_defects_shifts_them_eV": {"valence": -3.94, "conduction": 0.35}, "peaks_that_it_adds_in_that_gap": [{"eV": -1.21, "state": "filled", "states_on_the_near_atoms": 1.8, "mostly_on": ["Zr157", "Zr182", "Zr178"]}], "bader_electrons_gained_by_the_electrode": 0.07, "bader_charges": {"Zr157": 2.06, "Zr182": 2.46, "Zr178": 2.44}, "their_changes_from_the_clean_stack": {"Zr157": -0.65, "Zr182": -0.27, "Zr178": -0.27}, "spin_on_the_near_atoms_muB": 0.0, "shift_of_the_oxide's_bands_eV_by_distance_from_that_interface": {"5 Å": -0.05, "9 Å": -0.01, "12 Å": -0.01, "14 Å": -0.01, "17 Å": -0.01}}, "r²SCAN": {"oxide_edges_nearest_the_defect_in_the_clean_stack_eV": {"valence": -3.78, "conduction": 0.37}, "those_edges_as_the_layer_of_defects_shifts_them_eV": {"valence": -3.82, "conduction": 0.33}, "peaks_that_it_adds_in_that_gap": [{"eV": -1.07, "state": "filled", "states_on_the_near_atoms": 1.8, "mostly_on": ["Zr157", "Zr182", "Zr178"]}], "bader_electrons_gained_by_the_electrode": 0.07, "bader_charges": {"Zr157": 2.07, "Zr182": 2.42, "Zr178": 2.39}, "their_changes_from_the_clean_stack": {"Zr157": -0.6, "Zr182": -0.27, "Zr178": -0.28}, "spin_on_the_near_atoms_muB": 0.0, "shift_of_the_oxide's_bands_eV_by_distance_from_that_interface": {"5 Å": -0.05, "9 Å": -0.01, "12 Å": -0.01, "14 Å": -0.01, "17 Å": -0.01}}}, "run_times": ["search of the defect's forms with the learned potential PET-MAD, 5 runs (287 to 289 atoms): 121 to 548 s each on 16 vCPUs (AMD EPYC).", "relaxation with r²SCAN, 7 runs (287 to 288 atoms): 156 to 2,494 s each on 16 vCPUs (AMD EPYC, Intel Xeon).", "single point with r²SCAN, 11 runs (287 to 289 atoms): 542 to 1,052 s each on 32 vCPUs (AMD EPYC).", "relaxation with r²SCAN, 15 runs (288 to 289 atoms): 339 to 1,661 s each on 32 vCPUs (AMD EPYC, Intel Xeon).", "relaxations with a learned potential, and not DFT, 5 runs (287 to 289 atoms): 6 to 14 s each on one shared H100.", "single point with r²SCAN, 2 runs (287 atoms): 1,472 to 2,370 s each on 16 vCPUs (AMD EPYC).", "single point with HSE06, 2 runs (288 atoms): 288 to 314 s each on one H200.", "relaxation with HSE06, 4 runs (287 to 288 atoms): 90 to 151 s each on one H100.", "single point with HSE06, 5 runs (287 to 289 atoms): 211 to 325 s each on one H100.", "single point with LAK, 4 runs (288 to 289 atoms): 755 to 1,252 s each on 32 vCPUs (AMD EPYC).", "single point with LAK, 2 runs (287 atoms): 2,238 to 3,904 s each on 16 vCPUs (AMD EPYC, Intel Xeon).", "survey of an interstitial's places with the learned potential PET-MAD, 2 runs (289 atoms): 95 to 263 s each on 16 vCPUs (AMD EPYC).", "single point with PBEsol, 4 runs (288 to 289 atoms): 513 to 1,266 s each on 32 vCPUs (AMD EPYC).", "single point with PBEsol (287 atoms): 1,407 s on 16 vCPUs (AMD EPYC)."]}